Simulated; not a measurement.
{"formula": "CrNi3Pt12", "space_group": "P4/mmm", "property": "Bader charges", "method": {"name": "r²SCAN, with Bader's analysis of the density", "program": "our DFT code", "known_error": "In our tests on over 100 crystals, our DFT code's and VASP's mean charges of an element differed by 0.01 e in the median, and by about 0.3 e at most, in perchlorates, where our DFT code's match a calculation with all the electrons."}, "notes": ["Sites are numbered by element in the order of the structure's list, and are given only where an element's atoms differ by 0.05 e or more.", "A Bader charge is not an oxidation state: in a salt it's usually smaller, and in an alloy it also counts how the atoms share the space.", "Our own script averages the atoms' charges, and gives any maximum of the density on a bond between two like atoms of a non-metal or metalloid to those atoms.", "Electrons between the atoms, as in an electride, count as an atom's unless the density has a maximum there.", "The values leave out spin–orbit coupling.", "The remaining notes are on the crystal's structure and ground state.", "r²SCAN puts the magnetic metals Cr, Fe and Co too low in energy beside many of their compounds, so one that has been made can seem unstable, most of all where that element is among its competing phases.", "r²SCAN can give a metal moments that are too large, or that the real one lacks, and can choose the wrong order."], "structure": {"cell": {"a": 3.865, "c": 15.441}, "sites": [["Cr", "1a", 0, 0, 0], ["Ni", "1b", 0, 0, 0.5], ["Ni", "2g", 0, 0, 0.252], ["Pt", "1c", 0.5, 0.5, 0], ["Pt", "1d", 0.5, 0.5, 0.5], ["Pt", "2h", 0.5, 0.5, 0.2515], ["Pt", "4i", 0, 0.5, 0.1269], ["Pt", "4i", 0, 0.5, 0.3758]], "relaxed_in": "r²SCAN", "starting_structure": "a calculated one from the Alexandria database"}, "values": {"mean_charges_e": {"Cr": 1.2, "Ni": 0.55, "Pt": -0.24}, "charges_of_unlike_sites_e": {"Pt1": -0.38, "Pt2": -0.18, "Pt3": -0.19, "Pt4": -0.29, "Pt5": -0.19}, "mean_basin_volumes_Å3": {"Cr": 9.3, "Ni": 9.9, "Pt": 16.0}}, "ground_state": {"method": "r²SCAN", "program": "our DFT code", "energy_above_hull_meV_per_atom": 9, "magnetic_order": "antiferromagnetic"}, "run_times": {"this_property": ["Our DFT code, r²SCAN single point with Bader charges (32 atoms, 324 k-points, spin-polarised): 1.7 min on 16 vCPUs (AMD EPYC)."]}}